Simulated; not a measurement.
{"formula": "Sr2LaSbO6", "space_group": "R-3", "property": "electric field gradients and quadrupole couplings", "method": {"name": "r²SCAN", "program": "dft", "known_error": "In our tests on 74 crystals, 83 quadrupole couplings of various elements lay typically 10% from the measured ones, and within 25% four times in five, though small ones can be far off."}, "notes": ["The gradients are for atoms at rest. Vzz is the tensor's principal value of largest size. A coupling is the size of eQVzz/h, for the isotope's tabulated quadrupole moment Q (Stone, IAEA, INDC(NDS)-0833, 2021).", "Spin–orbit coupling is left out, which can move the gradients at and beside Sb. In our tests it moved some heavy elements' by next to nothing, and Bi's in Bi₂Se₃ by over half.", "The remaining notes are on the crystal's structure and ground state.", "The gap in r²SCAN is typically 20 to 30% too narrow, by our tests."], "caution": "The crystal's structure or ground state is in some doubt; see the notes after the results.", "structure": {"cell": {"a": 6.062, "c": 14.357}, "sites": [["Sr", "6c", 0, 0, 0.2623], ["La", "3a", 0, 0, 0], ["Sb", "3b", 0, 0, 0.5], ["O", "18f", 0.0404, 0.433, 0.2475]], "relaxed_in": "r²SCAN", "starting_structure": "a calculated one from the Open Quantum Materials Database"}, "values": {"sites": {"Sr": {"Vzz_1e21_V_per_m2": 6.37, "asymmetry": 0.0, "isotope": "87Sr", "quadrupole_coupling_size_MHz": 47.0, "highest_NQR_line_MHz": 7.83}, "La": {"Vzz_1e21_V_per_m2": 11.3, "asymmetry": 0.0, "isotope": "139La", "quadrupole_coupling_size_MHz": 56.4, "highest_NQR_line_MHz": 12.1}, "Sb": {"Vzz_1e21_V_per_m2": -0.63, "asymmetry": 0.0, "Vzz_axis": "along c", "isotope": "121Sb", "quadrupole_coupling_size_MHz": 8.26, "highest_NQR_line_MHz": 2.48}, "O": {"Vzz_1e21_V_per_m2": 6.56, "asymmetry": 0.36, "isotope": "17O", "quadrupole_coupling_size_MHz": 4.06, "highest_NQR_line_MHz": 1.19}}}, "ground_state": {"method": "r²SCAN", "program": "dft", "energy_above_hull_meV_per_atom": 12, "magnetic_order": "none"}, "notes_on_the_results": {"notes": ["By Löwdin's projections, Sb's p orbital along the axis of Vzz holds 0.60 electrons, and the two across it 0.60 each on average. These counts move charge from anions to cations, so they compare only between sites with like neighbours, and to about 0.03 electron. In our tests an imbalance of under 0.2 electron followed the gradient poorly.", "The remaining notes are on the crystal's structure and ground state.", "The crystal lies 12 meV per atom above another structure of this formula, one from the Materials Project in space group P2_1/c."]}, "run_times": {"this_property": ["r²SCAN single point with electric field gradients (10 atoms, 7×7×7 k-mesh): 14 s on 4 vCPUs (AMD EPYC).", "r²SCAN single point (10 atoms, 7×7×7 k-mesh): 18 s on 4 vCPUs (AMD EPYC).", "Together these used 2.1 vCPU-minutes."]}}